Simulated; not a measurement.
{"formula": "NbBr5", "space_group": "P-1", "property": "the gap and the moments in a hybrid functional", "method": {"name": "a hybrid functional, starting from the crystal as relaxed in r²SCAN+rVV10", "program": "dft", "settings": {"hybrid": "PBE0"}, "run_in": "PBE0", "as_run": ["The DFT code calculated the crystal as relaxed in r²SCAN+rVV10, with no atom moved, in PBE0, which has 25% exact exchange at every range, with the rest of exchange and correlation from PBE."], "in_general": "Bands and any moments are made self-consistent in the hybrid from the ground state's magnetic order, with atoms held and without spin–orbit coupling. The less a crystal screens, the more exact exchange it needs. In our tests against 125 nonmagnetic solids' measured gaps, HSE06 was mostly nearer where PBE0 gave under 5 eV, which averaged 0.5 too wide. PBE0 was nearer above. Beyond 6.5 eV both fell short. The DFT code gives the levels and the moments, and our own scripts find the band edges among them."}, "notes": ["The DFT code calculated the crystal as relaxed in r²SCAN+rVV10, with no atom moved, in PBE0, which has 25% exact exchange at every range, with the rest of exchange and correlation from PBE."], "structure": {"cell": {"a": 6.485, "b": 7.067, "c": 9.614, "alpha": 108.93, "beta": 90.89, "gamma": 116.15}, "sites": [["Nb", "2i", 0.1073, 0.2225, 0.2236], ["Br", "2i", 0.0763, 0.8139, 0.5621], ["Br", "2i", 0.1236, 0.6156, 0.8516], ["Br", "2i", 0.2479, 0.1873, 0.9547], ["Br", "2i", 0.3105, 0.0051, 0.2484], ["Br", "2i", 0.4559, 0.5861, 0.3348]], "relaxed_in": "r²SCAN+rVV10", "starting_structure": "a measured one from the Crystallography Open Database"}, "values": {"band_gap_by_PBE0_in_eV": 3.12}, "notes_on_the_results": {"notes": ["Band gap (PBE0): 3.12 eV, indirect, from a point near k = (0.14, −0.15, 0.04) to a point near k = (0.28, 0.19, −0.35). The least direct gap is 3.22 eV, at a point near k = (−0.19, 0.15, 0.01). r²SCAN+rVV10's own gap is 1.75 eV, and its least direct gap is 1.83 eV. Here k is in the reciprocal axes of the conventional cell."]}, "run_times": {"this_calculation": ["PBE0 single point with band energies (12 atoms, 32 k-points, bands at 4 k-points): 16 s on 32 vCPUs (AMD EPYC)."]}}